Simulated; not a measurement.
{"formula": "C6H9IS3", "space_group": "P-1", "property": "band gap under pressure", "method": {"name": "r²SCAN+rVV10, from cells of slightly less and more volume with the shape and atoms relaxed, at 0 K", "program": "dft", "known_error": "In our tests of r²SCAN on nine mostly stiff crystals without moments, the gap's dE/d ln V was on average 1.0 eV from the measured one and its dE/dP 7 meV per GPa, though a soft crystal's error per GPa can be many times that."}, "notes": ["Its molecules, chains or layers are only weakly bound to one another, so the modulus, and any slope per GPa, is rough.", "The slopes leave out spin–orbit coupling, which can change them.", "The remaining notes are on the crystal's structure and ground state.", "In a crystal of molecules, the gap in r²SCAN+rVV10 was typically 35 to 45% narrower than by G₀W₀ in our tests.", "With spin–orbit coupling a gap in r²SCAN+rVV10 is usually too narrow, so it needn't be nearer the real one than the gap without."], "caution": "Some of these results are doubtful; see the notes after them.", "values": {"gap_slope_with_pressure_meV_per_GPa": -20.3, "gap_slope_with_log_volume_eV": 0.21, "least_direct_gap_slope_with_log_volume_eV": 0.07, "hydrostatic_bulk_modulus_GPa": 10.1}, "structure": {"cell": {"a": 6.442, "b": 7.69, "c": 11.13, "alpha": 73.76, "beta": 81.29, "gamma": 75.67}, "sites": [["C", "2i", 0.1262, 0.4631, 0.1479], ["C", "2i", 0.1967, 0.4055, 0.696], ["C", "2i", 0.2546, 0.8912, 0.4453], ["C", "2i", 0.2715, 0.9017, 0.1306], ["C", "2i", 0.3735, 0.3146, 0.7625], ["C", "2i", 0.3763, 0.3115, 0.638], ["H", "2i", 0.0244, 0.3823, 0.1276], ["H", "2i", 0.1068, 0.6022, 0.0854], ["H", "2i", 0.1624, 0.8098, 0.4176], ["H", "2i", 0.1758, 0.9339, 0.5293], ["H", "2i", 0.1665, 0.8321, 0.2043], ["H", "2i", 0.1978, 0.9489, 0.042], ["H", "2i", 0.2951, 0.3914, 0.1432], ["H", "2i", 0.2803, 1.011, 0.3694], ["H", "2i", 0.3095, 0.0175, 0.1547], ["S", "2i", 0.0595, 0.4757, 0.3095], ["S", "2i", 0.481, 0.2592, 0.8996], ["S", "2i", 0.4889, 0.2498, 0.5058], ["I", "2i", 0.2906, 0.8433, 0.7941]], "relaxed_in": "r²SCAN+rVV10", "starting_structure": "a measured one from the Crystallography Open Database"}, "ground_state": {"method": "r²SCAN+rVV10", "program": "dft", "energy_above_hull_meV_per_atom": 192, "band_gap_eV": 2.99, "band_gap_with_spin_orbit_eV": 2.77, "magnetic_order": "none"}, "notes_on_the_results": {"notes": ["With 2% less and more volume (steps of 0.02 in ln V), and the shape and atoms relaxed, the pressure changes by +0.22 and −0.19 GPa, which is a bulk modulus of 10.1 GPa. Each 1% of volume changes a by 0.01%, b by 0.63% and c by 0.32%, and the angles too.", "The r²SCAN+rVV10 gap changes by −5 meV when squeezed and by +3 meV when stretched, so dE/d ln V is 0.21 eV and dE/dP is −20.3 meV per GPa.", "The least direct gap changes by −2 meV when squeezed and by 0 meV when stretched, so its dE/d ln V is 0.07 eV and its dE/dP is −6.4 meV per GPa. The two sides differ, so that slope is rough.", "A slope of under 1 eV in the volume is within the method's error, so even its sign is unsure."]}, "run_times": {"this_property": ["r²SCAN+rVV10 relaxation in a fixed cell, 11 runs (38 atoms, 90 k-points): from 20 s (1 step) to 74 s (7 steps) on 16 vCPUs, summing to 8.8 min.", "r²SCAN+rVV10 single point with band energies, 3 runs (38 atoms, 18 k-points): from 15 s to 19 s (both of those: bands at 42 k-points) on 16 vCPUs (Intel Xeon), summing to 53 s.", "Together these used 2.6 vCPU-hours."]}}